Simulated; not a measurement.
{"series": "Co through graphene with a single C vacancy, under biaxial tension", "what_changes": "the strain", "about": "These values are gathered from the members' own records, and the series may have further members that aren't given here. A pair of members is compared in the methods that have both. The methods disagree on it if two put it in opposite orders, each by more than any stated margin, and it's otherwise too close to tell if one is within that margin. Signs are counted likewise. A percentage is null where the mean size is within the margin. Agreement between methods doesn't show that they're right.", "quantities": [{"quantity": "the barrier for one neutral atom to pass through, from where it lands on the upper face (0 where it falls into the opening; a low one can hide a deep trap, as it leaves out the energy to get away), in eV", "methods_and_checks": ["Plane-wave PAW DFT in our DFT code, on a neutral, free-standing sheet. r²SCAN+rVV10 (in TaS₂ and NbS₂, rev-vdW-DF2) relaxed the minima and paths, which the learned potential PET-MAD-S 1.6 proposed, and the other functionals are single points at its structures. The barriers are unchecked, as we found no measured one for a metal's passage through a known opening. Against related measurements, mostly on supported sheets or bulk crystals, r²SCAN+rVV10 missed two of our marks. Taking a top under the free atom's energy plus 0.3 eV as passable, it gave 4 of 5 reported outcomes (3 of them inferred with DFT's help), but not the only one that was blocked, Au at bilayer silica. For K on graphene it gave a binding 46% (0.46 eV) stronger, and a height just over 7% lower, than those on graphite, against marks of 25% and 7%. It met our marks on 6 bond lengths in graphene's holes (1.2% off on average; 4 are EXAFS fits of N-doped carbon powders) and on adatoms' sites and magnetism (5 of 6 right, but not Co's site). The search can miss a lower path or minimum. A second one, with other random starts and twice the effort, moved 5 of 58 random cases' barriers by over 0.1 eV: one down by 0.4 eV (53%), and four up by 8 to 14%. Another learned potential led DFT to a barrier over 0.1 eV lower in 2 of 27 (by 4 to 5%), and to such a deeper minimum in 1 of 28 (by 7% of its binding). Cells about twice as large moved 10 barriers by 0.05 eV on average (1.5% of their mean, but 45% of the smallest), and their binding energies by up to 7%, though the cases that depend most on the k-mesh weren't among them. In 4 cases VASP, on the same structures, differed by up to 0.02 eV in the barrier (at most 8%) and up to 0.13 eV in the binding energy (29% of that one)."], "members": [{"member": "0%", "note": "In r²SCAN+rVV10 the opening holds the atom 6.3 eV more tightly than the perfect sheet does, so getting away costs more than passing.", "r²SCAN+rVV10": 2.78, "HSE06+rVV10": 3.08, "rev-vdW-DF2": 2.66, "RPBE": 2.87}, {"member": "2%", "note": "In r²SCAN+rVV10 the opening holds the atom 6.6 eV more tightly than the perfect sheet does, so getting away costs more than passing.", "r²SCAN+rVV10": 2.05, "HSE06+rVV10": 2.3, "rev-vdW-DF2": 1.93, "RPBE": 2.14}, {"member": "4%", "note": "In r²SCAN+rVV10 the opening holds the atom 6.7 eV more tightly than the perfect sheet does, so getting away costs more than passing.", "r²SCAN+rVV10": 1.56, "HSE06+rVV10": 1.75, "rev-vdW-DF2": 1.4, "RPBE": 1.57}, {"member": "6%", "note": "In r²SCAN+rVV10 the opening holds the atom 6.4 eV more tightly than the perfect sheet does, so getting away costs more than passing.", "r²SCAN+rVV10": 1.21, "HSE06+rVV10": 1.23, "rev-vdW-DF2": 1.04, "RPBE": 1.17}], "agreement": {"margin": 0.1, "all methods": {"on_each_member's_sign": {"agree": 4, "disagree": 0}, "on_each_pair's_order": {"agree": 6, "disagree": 0}}, "HSE06+rVV10 against r²SCAN+rVV10": {"on_each_member's_sign": {"agree": 4, "disagree": 0}, "on_each_pair's_order": {"agree": 6, "disagree": 0}, "mean_difference": 0.19, "mean_absolute_difference_as_percent_of_the_mean_size": 10.0, "mean_absolute_difference_in_changes_between_members_as_percent_of_their_mean_size": 17.3}, "rev-vdW-DF2 against r²SCAN+rVV10": {"on_each_member's_sign": {"agree": 4, "disagree": 0}, "on_each_pair's_order": {"agree": 6, "disagree": 0}, "mean_difference": -0.142, "mean_absolute_difference_as_percent_of_the_mean_size": 7.5, "mean_absolute_difference_in_changes_between_members_as_percent_of_their_mean_size": 3.7}, "RPBE against r²SCAN+rVV10": {"on_each_member's_sign": {"agree": 4, "disagree": 0}, "on_each_pair's_order": {"agree": 6, "disagree": 0}, "mean_difference": 0.0375, "mean_absolute_difference_as_percent_of_the_mean_size": 3.0, "mean_absolute_difference_in_changes_between_members_as_percent_of_their_mean_size": 9.0}}}, {"quantity": "the atom's binding energy in the deepest minimum that was found at the opening with the sheet's atoms in their places, from the free atom (positive where it binds), in eV", "methods_and_checks": ["Plane-wave PAW DFT in our DFT code, on a neutral, free-standing sheet. r²SCAN+rVV10 (in TaS₂ and NbS₂, rev-vdW-DF2) relaxed the minima and paths, which the learned potential PET-MAD-S 1.6 proposed, and the other functionals are single points at its structures. The barriers are unchecked, as we found no measured one for a metal's passage through a known opening. Against related measurements, mostly on supported sheets or bulk crystals, r²SCAN+rVV10 missed two of our marks. Taking a top under the free atom's energy plus 0.3 eV as passable, it gave 4 of 5 reported outcomes (3 of them inferred with DFT's help), but not the only one that was blocked, Au at bilayer silica. For K on graphene it gave a binding 46% (0.46 eV) stronger, and a height just over 7% lower, than those on graphite, against marks of 25% and 7%. It met our marks on 6 bond lengths in graphene's holes (1.2% off on average; 4 are EXAFS fits of N-doped carbon powders) and on adatoms' sites and magnetism (5 of 6 right, but not Co's site). The search can miss a lower path or minimum. A second one, with other random starts and twice the effort, moved 5 of 58 random cases' barriers by over 0.1 eV: one down by 0.4 eV (53%), and four up by 8 to 14%. Another learned potential led DFT to a barrier over 0.1 eV lower in 2 of 27 (by 4 to 5%), and to such a deeper minimum in 1 of 28 (by 7% of its binding). Cells about twice as large moved 10 barriers by 0.05 eV on average (1.5% of their mean, but 45% of the smallest), and their binding energies by up to 7%, though the cases that depend most on the k-mesh weren't among them. In 4 cases VASP, on the same structures, differed by up to 0.02 eV in the barrier (at most 8%) and up to 0.13 eV in the binding energy (29% of that one)."], "members": [{"member": "0%", "r²SCAN+rVV10": 7.18, "HSE06+rVV10": 6.16, "rev-vdW-DF2": 7.58, "RPBE": 6.67}, {"member": "2%", "r²SCAN+rVV10": 7.61, "HSE06+rVV10": 6.71, "rev-vdW-DF2": 8.14, "RPBE": 7.23}, {"member": "4%", "r²SCAN+rVV10": 7.8, "HSE06+rVV10": 6.88, "rev-vdW-DF2": 8.45, "RPBE": 7.54}, {"member": "6%", "r²SCAN+rVV10": 7.81, "HSE06+rVV10": 6.86, "rev-vdW-DF2": 8.57, "RPBE": 7.66}], "agreement": {"margin": 0.1, "all methods": {"on_each_member's_sign": {"agree": 4, "disagree": 0}, "on_each_pair's_order": {"agree": 5, "disagree": 0, "too_close_to_tell": 1}}, "HSE06+rVV10 against r²SCAN+rVV10": {"on_each_member's_sign": {"agree": 4, "disagree": 0}, "on_each_pair's_order": {"agree": 5, "disagree": 0, "too_close_to_tell": 1}, "mean_difference": -0.947, "mean_absolute_difference_as_percent_of_the_mean_size": 12.5, "mean_absolute_difference_in_changes_between_members_as_percent_of_their_mean_size": 18.7}, "rev-vdW-DF2 against r²SCAN+rVV10": {"on_each_member's_sign": {"agree": 4, "disagree": 0}, "on_each_pair's_order": {"agree": 5, "disagree": 0, "too_close_to_tell": 1}, "mean_difference": 0.585, "mean_absolute_difference_as_percent_of_the_mean_size": 7.7, "mean_absolute_difference_in_changes_between_members_as_percent_of_their_mean_size": 57.7}, "RPBE against r²SCAN+rVV10": {"on_each_member's_sign": {"agree": 4, "disagree": 0}, "on_each_pair's_order": {"agree": 5, "disagree": 0, "too_close_to_tell": 1}, "mean_difference": -0.325, "mean_absolute_difference_as_percent_of_the_mean_size": 4.3, "mean_absolute_difference_in_changes_between_members_as_percent_of_their_mean_size": 57.7}}}]}